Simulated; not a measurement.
{"formula": "Cs3P2Cl9", "space_group": "P-3m1", "property": "relaxed structure and formation energy", "method": {"name": "r²SCAN+rVV10", "program": "dft"}, "notes": ["A learned potential took the relaxation's first steps, and DFT finished it. No distortion of lower symmetry was looked for, except any that an order of spins or orbitals brings, so the crystal may be unstable against one.", "The hull is built from a list of measured and predicted phases of these elements, in the same method. Most of those were relaxed by a learned potential and then loosely by DFT, which in a few left the potential's cell as it was.", "A label such as Cs1 counts that element's sites, in the structure's order.", "The formation energy is relative to bcc Cs, black P (measured enthalpies usually start from red P or else from white P, which lies higher) and Cl₂ molecules.", "Our list of phases has no other structure of this formula, so none was compared.", "The gap of a halide in r²SCAN+rVV10 is typically 25 to 35% too narrow, by our tests."], "values": {"formation_energy_eV_per_atom": -1.515, "energy_above_hull_meV_per_atom": 0, "cohesive_energy_eV_per_atom": 3.03, "band_gap_eV": 2.16, "gap_is_direct": false, "least_direct_gap_eV": 2.21, "density_g_per_cm3": 3.23, "volume_Å3_per_atom": 28.66, "magnetic_order": "none", "dimensions_of_bonding": 3, "is_polar": false, "nearest_neighbours_Å": {"P–Cl": 2.23, "Cs–Cl": 3.48}, "neighbours": {"Cs1": "12 Cl (6 at 3.63 and 6 at 3.69 Å) [CsCl₁₂ cuboctahedron]", "Cs2": "12 Cl (3 at 3.48, 6 at 3.64 and 3 at 3.65 Å) [CsCl₁₂ cuboctahedron]", "P": "6 Cl (3 at 2.23 and 3 at 2.68 Å)", "Cl1": "2 P at 2.68 Å (180° apart) and 4 Cs (2 at 3.48 and 2 at 3.63 Å)", "Cl2": "1 P at 2.23 Å and 4 Cs (2 at 3.64, 1 at 3.65 and 1 at 3.69 Å)"}, "lowest_mixture_of_other_formulas": [{"formula": "PCl3", "space_group": "P2_12_12_1", "share_of_atoms": 0.571, "formation_energy_eV_per_atom": -0.875, "structure_is_by_analogy": true}, {"formula": "CsCl", "space_group": "Pm-3m", "share_of_atoms": 0.429, "formation_energy_eV_per_atom": -2.341, "structure_is_from": "the Materials Project"}], "energy_above_that_mixture_meV_per_atom": -12}, "structure": {"cell": {"a": 7.264, "c": 8.779}, "sites": [["Cs", "1a", 0, 0, 0], ["Cs", "2d", "1/3", "2/3", 0.3159], ["P", "2d", "1/3", "2/3", 0.8102], ["Cl", "3e", 0.5, 0, 0], ["Cl", "6i", 0.1846, 0.8154, 0.6728]], "relaxed_in": "r²SCAN+rVV10", "before_relaxation": {"source": "a calculated one, made by putting other elements into a structure from the Materials Project or the Crystallography Open Database and relaxing it with the learned potential PET-OMat", "space_group": "P-3m1", "cell": {"a": 7.534, "c": 9.178}, "sites": [["Cs", "1a", 0, 0, 0], ["Cs", "2d", "1/3", "2/3", 0.3008], ["P", "2d", "1/3", "2/3", 0.815], ["Cl", "3e", 0.5, 0, 0], ["Cl", "6i", 0.1905, 0.8095, 0.6835]]}}, "notes_on_the_results": {"notes": ["Through its 6 Cl, P shares corners with 3 P (P–Cl–P 180°). That count leaves out Cs.", "The relaxed crystal is itself among the listed phases, one built by analogy with a form of Cs₃Bi₂Cl₉.", "No moments survive from a start with parallel spins.", "The band gap is indirect, from Γ to a point near k = (0, 0.23, 0.37). The least direct gap lies at Γ. Here k is in the reciprocal axes of the conventional cell."], "on_the_method": {"known_error": "On compounds with a large volume per atom in our tests, it missed measured formation enthalpies by 0.06 eV per atom and volumes by 1.7% on average. Its competing phases and elements may have used any of our builds. Put on one zero, their energies agreed within 0.13 meV per atom in nine of ten, but about one magnetic run in fifty ended in another state."}}, "run_times": {"relaxation_and_ground_state": ["The learned potential PET-MAD, first guess at the structure, which DFT may not use (14 atoms): 8 s on 4 vCPUs (AMD EPYC).", "r²SCAN+rVV10 single point, 2 runs (14 atoms): 15 s (5×5×5 k-mesh) and 20 s (3×3×3 k-mesh, spin-polarised) on 4 vCPUs (Intel Xeon).", "r²SCAN+rVV10 relaxation (14 atoms, 3×3×3 k-mesh, 7 steps): 34 s on 4 vCPUs (Intel Xeon).", "r²SCAN+rVV10 single point with band energies, 2 runs (14 atoms, 36 k-points): 5 s (bands at 27 k-points) and 7 s (bands at 25 k-points) on 16 vCPUs (Intel Xeon).", "r²SCAN+rVV10 single point with band energies (14 atoms, 36 k-points, bands at 11 k-points): 14 s on 4 vCPUs (Intel Xeon).", "Together these used 9.3 vCPU-minutes."]}}